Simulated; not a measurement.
{"formula": "Dy2O3", "space_group": "Ia-3", "property": "the gap in a hybrid whose share of exact exchange follows the crystal's screening", "method": {"name": "a dielectric-dependent hybrid, starting from the crystal as relaxed in r²SCAN", "program": "dft", "run_in": "DD-r²SCANH", "in_general": "DD-r²SCANH is r²SCAN with a share 1/ε∞ of exact exchange at every range. Elements beyond Ni bring spin–orbit coupling, except beside some lanthanides. Zero-point motion, narrowing wide gaps by up to 1 eV, is omitted. Allowing for both, over 39 solids (Riemelmoser et al., 2026, Nat. Commun. 17, 8323) its mean error was 0.1 eV for gaps under 4.5 eV and 0.4 above. HSE06 rivals it only below 2 eV. The DFT code gives the permittivity and the levels, and our own scripts find the band edges among them.", "caveats": ["This hybrid has no fitted number, but its authors chose r²SCAN as its base by agreement with measured band gaps, and this crystal may have been among those compared.", "Our PAW files hold the 4f electrons of Dy in the core, as those of a trivalent ion, so its 4f moments and levels are left out unless a method treats that shell by name."]}, "notes": ["The DFT code calculated the crystal as relaxed in r²SCAN, with no atom moved, in the dielectric-dependent hybrid DD-r²SCANH, which here is r²SCAN with 26.3% exact exchange at every range.", "That share is the inverse of the electronic permittivity, which by perturbation theory in r²SCAN is 3.80.", "The 4f electrons of Dy are held in the core, so this is the gap between the other bands, and any 4f level inside it is missed. The hybrid's stated error wasn't measured on such crystals.", "The DFT code can't include spin–orbit coupling with that core."], "values": {"band_gap_by_DD-r²SCANH_in_eV": 6.62, "excess_of_the_least_direct_gap_over_the_band_gap_by_DD-r²SCANH_in_eV": 0.03, "electronic_permittivity_by_r²SCAN": 3.8}, "structure": {"cell": {"a": 10.598}, "sites": [["Dy", "8a", 0, 0, 0], ["Dy", "24d", 0.2825, 0, 0.25], ["O", "48e", 0.0986, 0.141, 0.6295]], "relaxed_in": "r²SCAN", "starting_structure": "a calculated one from the Materials Project"}, "notes_on_the_results": {"notes": ["Band gap in DD-r²SCANH, without spin–orbit coupling: 6.62 eV, indirect, from a point near k = (0.5, 0, 0) to Γ. At their nearest, the two edges' k-points lie 0.30 Å⁻¹ apart. The least direct gap is 6.64 eV, at Γ. Here k is in the reciprocal axes of the conventional cell."]}, "run_times": {"this_calculation": ["r²SCAN DFPT permittivity and Born charges with their ground state (40 atoms, 3×3×3 k-mesh): 72 s on 16 vCPUs (AMD EPYC).", "r²SCAN-based global hybrid single point with band energies (40 atoms, 2×2×2 k-mesh, bands at 2 k-points): 2.9 min on 16 vCPUs (AMD EPYC).", "Together these used 65 vCPU-minutes."]}}